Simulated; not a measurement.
{"formula": "Ta2Sb2S7", "space_group": "Imm2", "property": "point defect", "of": {"defect": "interstitial H"}, "method": {"name": "DD-RSH-CAM supercell at one k-point, with the atoms held where r²SCAN+rVV10 left them after a search in PBEsol, and corrected for its size", "program": "VASP 6.6.1, with our DFT code for the band gap and the permittivities, and pydefect 0.10.1 for the correction", "known_error": "Hydrogen's levels were 0.13 eV from measured ones on average in eight semiconductors."}, "notes": ["Charges from +1 to −1 were calculated, in a supercell of 55 atoms whose images lie 12.2 Å apart. There, at one mean-value k-point, away from Γ, VASP relaxed 13 defect structures with PBEsol, and then, with r²SCAN+rVV10, the best at each charge that the defect held. A relaxation stops, often at its first step in the second functional, once it is predicted to gain under 4 meV more in the first or 8 meV in the second, and that gain is counted. One that runs out of steps may have up to 50 meV left. The size correction (after Kumagai and Oba) uses a static permittivity of 10 to 81 by axis.", "Only its likeliest places were calculated, so a lower one may have been missed. Only the nearest neighbours are listed, so longer bonds may be left out."], "caution": "Some of these results are doubtful; see the notes after them.", "values": {"host_band_gap_eV": 0.67, "stable_charges": [1, -1], "further_charges_may_be_stable": true, "transition_levels": [{"charges": "+1/-1", "above_valence_band_eV": 0.65, "below_conduction_band_eV": 0.02}]}, "structure": {"cell": {"a": 3.467, "b": 13.276, "c": 12.176}, "sites": [["Ta", "2a", 0, 0, 0], ["Ta", "2b", 0, 0.5, 0.2583], ["Sb", "4d", 0, 0.2009, 0.5314], ["S", "2a", 0, 0, 0.6011], ["S", "4d", 0, 0.1147, 0.8477], ["S", "4d", 0, 0.3072, 0.1767], ["S", "4d", 0, 0.3909, 0.5844]], "relaxed_in": "r²SCAN+rVV10", "starting_structure": "a calculated one from the Alexandria database"}, "ground_state": {"method": "r²SCAN+rVV10", "program": "our DFT code", "energy_above_hull_meV_per_atom": 108, "magnetic_order": "none"}, "notes_on_the_results": {"notes": ["VASP then ran DD-RSH-CAM on three of the defect's structures and on the perfect cell, with the atoms held. Those are the states that were stable in r²SCAN or might become so, and the hybrid hasn't tested any other charge. The valence-band top is the perfect cell's highest level, moved by r²SCAN's step from its k-point to the true top, and the gap of 0.7 eV is DD-RSH-CAM's by our DFT code. These values leave out spin–orbit coupling, which narrows the ground state's gap by 0.02 eV. DD-RSH-CAM's share of exact exchange falls from 100% at short range to 8% at long range, which is the inverse of the crystal's electronic permittivity, and is half way between at 0.4 Å. Where a band edge is made of d levels whose shell isn't full, DD-RSH-CAM's gap can be far too wide: by 1 to 3 eV in the monoxides from MnO to NiO (Liu et al., 2020, J. Phys.: Condens. Matter 32, 015502). In our tests it is 0.7 eV too wide in TiO₂, whose shell is empty, and in LiCoO₂, whose cobalt has no moment, it is 6.5 eV where HSE06 gives 4.2.", "As the Fermi level rises through the gap, the defect's charge goes from +1 to −1. (+1/−1) lies 0.65 eV above the valence-band top and 0.02 eV below the conduction-band bottom. It takes more than one electron at once, but there the charge 0 lies 0.00 eV higher by a hydrogen-like estimate, so near that a negative U isn't shown.", "Counting from the valence-band top, the study from r²SCAN+rVV10's energies, in HSE06's gap of 0.7 eV, has (+1/−1) at 0.57 eV. That puts (+1/−1) 0.08 eV below HSE06's conduction-band bottom.", "At a charge of +1, it has 3 Ta at 1.93 to 2.00 Å. At a charge of −1, it has 2 Sb at 2.00 Å.", "The level (+1/−1) lies so near the conduction-band bottom that the charge −1 may not be stable.", "The remaining notes are on the crystal's structure and ground state.", "In r²SCAN+rVV10, a gap as narrow as this crystal's is often half the real one, or less."]}, "run_times": {"this_property": ["Our DFT code, r²SCAN DFPT permittivity and Born charges with their ground state (11 atoms, 135 k-points, further k-points of its own for the field's response): 71 s on 16 vCPUs (Intel Xeon).", "Our DFT code, RPA@r²SCAN dielectric matrix at one q-point with its ground state (11 atoms, 3 k-points, 1,169 empty bands, 150 eV screening cutoff): 51 s on 16 vCPUs (Intel Xeon).", "Our DFT code, DD-RSH-CAM single point, 2 runs (11 atoms, 81 k-points): 2.0 to 3.4 min each on 16 vCPUs (Intel Xeon).", "Our DFT code, DD-RSH-CAM's screened stand-in single point with band energies (11 atoms, 81 k-points, bands at 6 k-points): 4.8 min on 16 vCPUs (Intel Xeon).", "Our DFT code, r²SCAN single point, 2 runs (11 atoms): 8 s (48 k-points) and 16 s (135 k-points) on 4 vCPUs (AMD EPYC).", "Our DFT code, r²SCAN single point with band energies (11 atoms, 81 k-points, bands at 102 k-points): 15 s on 16 vCPUs (AMD EPYC).", "Our DFT code, r²SCAN single point with band energies, 2 runs (11 atoms, 81 k-points): 17 s (bands at 4 k-points) and 24 s (bands at 41 k-points) on 4 vCPUs.", "Our DFT code, HSE06 single point with band energies (11 atoms, 81 k-points, bands at 7 k-points): 3.1 min on 16 vCPUs (Intel Xeon).", "Our DFT code, HSE06 single point (11 atoms, 81 k-points): 1.7 min on 16 vCPUs (Intel Xeon).", "Our DFT code, r²SCAN DFPT Γ-point phonons, permittivity and Born charges with their ground state (11 atoms, 135 k-points, further k-points of its own for the field's response): 3.1 min on 16 vCPUs (Intel Xeon).", "Our DFT code, r²SCAN DFPT Γ-point phonons with their ground state (11 atoms, 640 k-points): 7.6 min on 16 vCPUs (Intel Xeon).", "pydefect, finite-size charge corrections, 15 runs: 2 to 3 s each on 4 vCPUs (AMD EPYC), summing to 35 s.", "Its runs, timed or not, include those on the perfect crystal, and the semilocal search for the defect's structures."]}}